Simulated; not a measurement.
{"formula": "MgAl2", "space_group": "Fd-3m", "property": "relaxed structure and formation energy", "method": {"name": "r²SCAN", "program": "dft", "known_error": "On alloys and other crystals with few anions or none in our tests, it missed measured formation enthalpies by 0.05 eV per atom and volumes by 1.5% on average. Its competing phases and elements may have used any of our builds. Put on one zero, their energies agreed within 0.13 meV per atom in nine of ten, but about one magnetic run in fifty ended in another state."}, "notes": ["A learned potential took the relaxation's first steps, and DFT finished it. No distortion of lower symmetry was looked for, except any that an order of spins or orbitals brings, so the crystal may be unstable against one.", "The hull is built from a list of measured and predicted phases of these elements, in the same method. Most of those were relaxed by a learned potential and then loosely by DFT, which in a few left the potential's cell as it was.", "The states at the Fermi level are averaged over about 0.1 eV.", "The formation energy is relative to hcp Mg and fcc Al."], "values": {"formation_energy_eV_per_atom": -0.009, "energy_above_hull_meV_per_atom": 1, "cohesive_energy_eV_per_atom": 2.97, "band_gap_eV": 0.0, "states_at_fermi_level_per_eV_per_atom": 0.33, "unenhanced_sommerfeld_coefficient_mJ_per_K2_per_mol_of_atoms": 0.78, "density_g_per_cm3": 2.36, "volume_Å3_per_atom": 18.38, "magnetic_order": "none", "dimensions_of_bonding": 3, "is_polar": false, "nearest_neighbours_Å": {"Al–Al": 2.69, "Mg–Al": 3.16}, "neighbours": {"Mg": "12 Al at 3.16 Å and 4 Mg at 3.30 Å", "Al": "6 Al at 2.69 Å and 6 Mg at 3.16 Å [icosahedron]"}, "lowest_mixture_of_other_formulas": [{"formula": "Mg3Al2", "space_group": "P4_132", "share_of_atoms": 0.556, "formation_energy_eV_per_atom": -0.018, "structure_is_from": "OQMD"}, {"formula": "Al", "share_of_atoms": 0.444}], "energy_above_that_mixture_meV_per_atom": 1}, "structure": {"origin_choice": 2, "cell": {"a": 7.612}, "sites": [["Mg", "8a", 0.125, 0.125, 0.125], ["Al", "16d", 0.5, 0.5, 0.5]], "relaxed_in": "r²SCAN", "before_relaxation": {"source": "a calculated one from the Alexandria database", "space_group": "Fd-3m", "origin_choice": 2, "cell": {"a": 7.668}, "sites": [["Mg", "8a", 0.125, 0.125, 0.125], ["Al", "16d", 0.5, 0.5, 0.5]]}}, "notes_on_the_results": {"notes": ["Another structure of this formula, one from the Materials Project in space group P6_3/mmc, lies 3 meV per atom below the crystal, which counts as a tie, and has nearly the same volume.", "The relaxed crystal is itself among the listed phases, one built by analogy with a form of CaAl₂.", "No lower state came from starting with parallel or opposed spins."]}, "run_times": {"relaxation_and_ground_state": ["The learned potential PET-MAD, first guess at the structure, which DFT may not use (6 atoms): 10 s on 4 vCPUs (AMD EPYC).", "r²SCAN single point, 7 runs (6 atoms): from 4 s (7×7×7 k-mesh, light settings) to 7 s (7×7×7 k-mesh, spin-polarised, light settings) on 4 vCPUs (AMD EPYC), summing to 38 s.", "r²SCAN single point, 3 runs (12 atoms, spin-polarised, light settings): from 5 s (256 k-points) to 6 s (216 k-points) on 16 vCPUs (AMD EPYC), summing to 17 s.", "r²SCAN relaxation, 2 runs (6 atoms, 5 steps): 8 s (7×7×7 k-mesh) and 10 s (9×9×9 k-mesh) on 4 vCPUs (AMD EPYC).", "r²SCAN single point with band energies (6 atoms, 432 k-points, bands at 72 k-points): 8 s on 4 vCPUs (AMD EPYC).", "Together these used 9.5 vCPU-minutes."]}}